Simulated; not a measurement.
{"formula": "MgZrTi3S8", "space_group": "R-3m", "property": "Bader charges", "method": {"name": "r²SCAN, with Bader's analysis of the density", "program": "our DFT code", "known_error": "In our tests on over 100 crystals, our DFT code's and VASP's mean charges of an element differed by 0.01 e in the median, and by about 0.3 e at most, in perchlorates, where our DFT code's match a calculation with all the electrons."}, "notes": ["Sites are numbered by element in the order of the structure's list, and are given only where an element's atoms differ by 0.05 e or more.", "A Bader charge is not an oxidation state: in a salt it's usually smaller, and in an alloy it also counts how the atoms share the space.", "Our own script averages the atoms' charges, and gives any maximum of the density on a bond between two like atoms of a non-metal or metalloid to those atoms.", "Electrons between the atoms, as in an electride, count as an atom's unless the density has a maximum there.", "The remaining notes are on the crystal's structure and ground state.", "Without a U, r²SCAN can turn an insulating sulfide or selenide with moments into a metal, as r²SCAN did GaV₄S₈ in our tests, though most such metals had no gap in HSE06 either."], "caution": "The crystal's structure or ground state is in some doubt; see the notes after the results.", "structure": {"cell": {"a": 6.997, "c": 18.652}, "sites": [["Mg", "3a", 0, 0, 0], ["Zr", "3b", 0, 0, 0.5], ["Ti", "9d", 0.5, 0, 0.5], ["S", "6c", 0, 0, 0.24], ["S", "18h", 0.1621, 0.8379, 0.0878]], "relaxed_in": "r²SCAN", "starting_structure": "a calculated one, made by putting other elements into a structure from the Materials Project or the Crystallography Open Database and relaxing it with the learned potential PET-OMat"}, "values": {"mean_charges_e": {"Mg": 1.71, "Zr": 2.11, "Ti": 1.8, "S": -1.15}, "charges_of_unlike_sites_e": {"S1": -1.01, "S2": -1.2}, "mean_basin_volumes_Å3": {"Mg": 5.7, "Zr": 12.3, "Ti": 9.1, "S": 27.3}}, "ground_state": {"method": "r²SCAN", "program": "our DFT code", "energy_above_hull_meV_per_atom": 23, "magnetic_order": "antiferromagnetic"}, "notes_on_the_results": {"notes": ["The remaining notes are on the crystal's structure and ground state.", "DFT often gives a metal weak moments that the real one lacks, so this one's may not be real."]}, "run_times": {"this_property": ["Our DFT code, r²SCAN single point with Bader charges (26 atoms, 256 k-points, spin-polarised): 5.0 min on 16 vCPUs (AMD EPYC)."]}}